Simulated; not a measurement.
{"formula": "Ca2Rh3", "space_group": "Cmce", "property": "magnetic ground state among collinear orders", "method": {"name": "r²SCAN", "program": "dft", "known_error": "On metals with no moment on V to Ni or in an f shell in our tests, it told rightly whether a magnet has a net moment or is an antiferromagnet in 4 of 7, gave moments to 7 of 18 that have no magnetic order, and made weak magnets' moments several times too large. Its competing phases and elements may have used any of our builds. Put on one zero, their energies agreed within 0.13 meV per atom in nine of ten, but about one magnetic run in fifty ended in another state."}, "notes": ["The moments are spins alone, and a site's is that within a sphere whose radius is about 0.4 of its atom's shortest bond.", "A label such as Rh2 counts that element's sites, in the structure's order."], "caution": "Some of these results are doubtful; see the notes after them.", "structure": {"cell": {"a": 5.234, "b": 9.982, "c": 7.776}, "sites": [["Ca", "8f", 0, 0.1547, 0.401], ["Rh", "4a", 0, 0, 0], ["Rh", "8e", 0.25, 0.4061, 0.25]], "relaxed_in": "r²SCAN", "starting_structure": "a calculated one from the Alexandria database"}, "values": {"magnetic_order": "ferromagnetic", "kind_of_order_is_decided_in_this_method": false, "net_moment_μB_per_formula_unit": 0.24, "magnetisation_T": 0.028, "site_moments_μB": {"Rh2": 0.15}, "spin_polarisation_at_fermi_level_percent": -22, "list_of_orders": [{"order": "parallel spins", "energy_meV_per_magnetic_atom": 0}, {"order": "no moments", "energy_meV_per_magnetic_atom": 1.6}]}, "ground_state": {"method": "r²SCAN", "program": "dft", "energy_above_hull_meV_per_atom": 72}, "notes_on_the_results": {"notes": ["By their coarse meshes of k-points, the list's energies can be several meV off.", "The polarisation is averaged over about 0.1 eV, and is negative since it favours the minority spin.", "The magnetic order is undecided, since the lowest states are too close to rank with confidence. The values are for one of them. DFT often gives a metal weak moments that the real one lacks, so this one's may not be real.", "This is the lowest state found from seven collinear starts. The list's distances and energies, per magnetic atom, are from rougher runs with fewer k-points, on the structure relaxed from parallel spins. With the two compared states relaxed and with the full k-points, the best other state lies 2.6 meV per magnetic atom higher. The atoms that count as magnetic here are 2/3 of the Rh."]}}